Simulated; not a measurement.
{"formula": "Rb3AcTh2Te6", "space_group": "C2/m", "property": "orbital make-up of the electronic states", "method": {"name": "r²SCAN+rVV10, with Löwdin's projections of the states", "program": "our DFT code", "known_error": "In our tests on 61 crystals, our DFT code and VASP agreed within 0.05 eV on a centre and 1 point on a share nine times in ten, but another choice of orbitals often changes a share by 10 to 60% of itself, and typically moves a centre by 0.1 eV, or by 0.3 for an early metal's d and 0.7 for a metal's p."}, "notes": ["Our DFT code projects the states on free atoms' orbitals, made orthogonal by Löwdin's method, and our own script averages over energy, so counts and shares are approximate.", "A shell's centre is the mean energy of the middle 80% of its filled states, over all its element's atoms, and its marks are the means around their 10% and 90% points. Its count includes its share of the bonds, so a formally empty shell has one too.", "Energies are from the Fermi level, and states are counted down to −12 eV, or −17 for Rb 4p, Ac 6d, Th 6d, Te 5s and Te 5p. A shell may have gaps between its marks, so its centre is a mean and needn't be a level. Weight in a distant band can pull a mark far out, and the centre too.", "Densities of states are of both spins, and are converged to about 5%, except beside narrow peaks and in dips. Those at the Fermi level are averaged over about 0.1 eV, so beside a steep edge they take in its tail.", "The empty d shell of Rb isn't projected on, though those of Ca, Sr and Ba are. So the other atoms' figures take in part of that weight, and can read up to about a fifth higher than they would beside one of those three.", "The rest of the states lies in shells that aren't named, such as most elements' outer s, or in no orbital, as between the atoms. Most metals' empty p shells aren't projected on, so their neighbours' counts and shares take in part of that weight.", "The d shells of Ac and Th are wide enough to take in part of the neighbours' states, so their weight in the filled states and at the Fermi level can be too high.", "The f shell of Ac is empty in the free atom, so its count is mixed in from other states, and its weight in the filled states and at the Fermi level depends much on the projection.", "The f shell of Th is empty in the free atom, so its count is mixed in from other states, and its weight in the filled states and at the Fermi level depends much on the projection.", "These states are calculated without spin–orbit coupling, which would split Rb 4p, Te 5p, Th 5f and Th 6d."], "values": {"filled_shells": {"Rb 4p": {"electrons_per_atom": 6.0, "centre_eV": -12.86, "lower_mark_eV": -13.1, "upper_mark_eV": -12.4}, "Ac 6d": {"electrons_per_atom": 2.1, "centre_eV": null, "lower_mark_eV": null, "upper_mark_eV": -0.2}, "Ac 5f": {"electrons_per_atom": 0.4, "centre_eV": -4.15, "lower_mark_eV": -11.4, "upper_mark_eV": -2.4}, "Th 6d": {"electrons_per_atom": 2.6, "centre_eV": null, "lower_mark_eV": null, "upper_mark_eV": -0.2}, "Th 5f": {"electrons_per_atom": 0.5, "centre_eV": -2.75, "lower_mark_eV": -4.8, "upper_mark_eV": -0.4}, "Te 5s": {"electrons_per_atom": 1.7, "centre_eV": -11.82, "lower_mark_eV": -12.7, "upper_mark_eV": -11.4}, "Te 5p": {"electrons_per_atom": 4.6, "centre_eV": -3.5, "lower_mark_eV": -4.5, "upper_mark_eV": -2.7}}, "states_at_the_fermi_level_per_eV_per_atom": 0.59, "mean_states_per_eV_per_atom_in_ranges_from_the_fermi_level": {"−1.5 to 0 eV": 0.11, "−0.3 to 0 eV": 0.46, "0 to 0.3 eV": 0.73, "0 to 1.5 eV": 1.78}, "shares_at_the_fermi_level_percent": {"Th 6d": 45, "Ac 6d": 19, "Th 5f": 15, "Te 5p": 8, "Ac 5f": 1, "the rest": 10}, "states_at_the_fermi_level_per_eV_per_atom_of_its_element": {"Ac 6d": 1.38, "Ac 5f": 0.074, "Th 6d": 1.6, "Th 5f": 0.53, "Te 5s": 0.004, "Te 5p": 0.098}}, "structure": {"cell": {"a": 7.96, "b": 13.794, "c": 8.981, "beta": 107.22}, "sites": [["Rb", "2a", 0, 0, 0], ["Rb", "4g", 0, 0.3386, 0], ["Ac", "2d", 0, 0.5, 0.5], ["Th", "4h", 0, 0.1676, 0.5], ["Te", "4i", 0.2225, 0, 0.7132], ["Te", "8j", 0.2465, 0.3261, 0.7161]], "relaxed_in": "r²SCAN+rVV10", "starting_structure": "a calculated one from the Alexandria database"}, "ground_state": {"method": "r²SCAN+rVV10", "program": "our DFT code", "energy_above_hull_meV_per_atom": 44, "magnetic_order": "none"}, "notes_on_the_results": {"notes": ["Part of Ac 6d lies far down, among the s bands, which pull its lower mark down to −10.8 eV, and can pull its centre too, which comes out at −3.77 eV, so neither is given as a value.", "Part of Th 6d lies far down, among the s bands, which pull its lower mark down to −9.4 eV, and can pull its centre too, which comes out at −3.65 eV, so neither is given as a value.", "Within 1.5 eV of the Fermi level the density of states, per eV and atom and averaged over about 0.1 eV, is highest (4.20) at +1.10 eV. It stays above half of that from +0.78 to +1.33 eV. Unaveraged, it is under 0.002, as in a gap or a very light band, from about −2.33 to −0.48 eV."]}, "run_times": {"this_property": ["Our DFT code, r²SCAN+rVV10 single point with density of states (12 atoms, 144 k-points, 800-point k-mesh for the density of states): 2.3 min on 16 vCPUs (Intel Xeon)."]}}